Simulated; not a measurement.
{"formula": "MgBeSe2", "space_group": "Cm", "property": "elastic stiffness", "method": {"name": "r²SCAN, from the stresses under strains of about 1% with the atoms relaxed, at 0 K", "program": "dft", "known_error": "In our tests of r²SCAN on semiconductors and insulators without moments, the bulk modulus was typically 6% from the measured one (167 crystals), and the shear modulus 4%, mostly too high (57)."}, "notes": ["The constants are the independent ones, in Voigt's notation, with x along a and y in the plane of a and b.", "The first three moduli are a polycrystal's, as Hill's means of Reuss's and Voigt's bounds, and they give the sound speeds and the Debye temperature. The hydrostatic bulk modulus is a single crystal's, in the limit of zero pressure. The minimum conductivity is Cahill's estimate of what vibrations alone would carry in the same solid fully disordered, at high temperature, and isn't the crystal's.", "An elastically stable crystal can still have unstable vibrations.", "The remaining notes are on the crystal's structure and ground state.", "The gap in r²SCAN is typically 20 to 30% too narrow, by our tests."], "values": {"bulk_modulus_GPa": 61.9, "shear_modulus_GPa": 29.3, "young_modulus_GPa": 75.9, "poisson_ratio": 0.3, "elastically_stable": true, "elastic_constants_GPa": {"C11": 113, "C12": 27.6, "C13": 45.9, "C22": 106, "C23": 42.3, "C33": 109, "C44": 30.3, "C55": 33.4, "C66": 21.5, "C15": 2.0, "C25": 7.5, "C35": -10.2, "C46": 8.0}, "density_g_per_cm3": 3.71, "hydrostatic_bulk_modulus_GPa": 61.7, "bulk_modulus_bounds_GPa": [61.7, 62.1], "shear_modulus_bounds_GPa": [27.4, 31.2], "universal_anisotropy_index": 0.68, "bulk_over_shear_modulus": 2.11, "young_moduli_along_x_y_z_GPa": [91.6, 84.7, 75.2], "linear_compressibilities_along_x_y_z_per_TPa": [5.56, 6.29, 4.36], "longitudinal_sound_speed_km_per_s": 5.22, "transverse_sound_speed_km_per_s": 2.81, "mean_sound_speed_km_per_s": 3.14, "debye_temperature_K": 336, "minimum_lattice_thermal_conductivity_W_per_m_K": 0.78}, "structure": {"cell": {"a": 12.912, "b": 3.875, "c": 6.926, "beta": 99.02}, "sites": [["Mg", "2a", 0, 0, 0], ["Mg", "2a", 0.241, 0, 0.7266], ["Be", "2a", 0.4894, 0, 0.4793], ["Be", "2a", 0.748, 0, 0.2476], ["Se", "2a", 0.2002, 0, 0.0782], ["Se", "2a", 0.4404, 0, 0.7742], ["Se", "2a", 0.6658, 0, 0.5121], ["Se", "2a", 0.9247, 0, 0.323]], "relaxed_in": "r²SCAN", "starting_structure": "a calculated one from the Alexandria database"}, "ground_state": {"method": "r²SCAN", "program": "dft", "energy_above_hull_meV_per_atom": 60, "magnetic_order": "none"}, "run_times": {"this_property": ["r²SCAN relaxation in a fixed cell for the elastic constants, 9 runs (8 atoms, 120 k-points): from 9 s (3 steps) to 18 s (4 steps) on 16 vCPUs (AMD EPYC), summing to 2.0 min."]}}